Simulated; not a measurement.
{"formula": "C8H7BrN2", "space_group": "P2_1/c", "property": "electric field gradients and quadrupole couplings", "method": {"name": "r²SCAN+rVV10", "program": "dft", "known_error": "In our tests on 74 crystals, 83 quadrupole couplings of various elements lay typically 10% from the measured ones, and within 25% four times in five, though small ones can be far off."}, "notes": ["The gradients are for atoms at rest. Vzz is the tensor's principal value of largest size. A coupling is the size of eQVzz/h, for the isotope's tabulated quadrupole moment Q (Stone, IAEA, INDC(NDS)-0833, 2021). A site's number counts its element's sites in the structure's order.", "Our tests had no ²H, and no ¹⁴N in a molecule. Where water or a CH₃, NH₃ or NH₄ group turns, a measured coupling is an average, and can be far smaller.", "The remaining notes are on the crystal's structure and ground state.", "In a crystal of molecules, the gap in r²SCAN+rVV10 was typically 35 to 45% narrower than by G₀W₀ in our tests."], "caution": "Some of these results are doubtful; see the notes after them.", "structure": {"cell": {"a": 3.863, "b": 17.733, "c": 11.13, "beta": 90.51}, "sites": [["C", "4e", 0.0602, 0.1524, 0.048], ["C", "4e", 0.0782, 0.6492, 0.6998], ["C", "4e", 0.0922, 0.0914, 0.8559], ["C", "4e", 0.1147, 0.7126, 0.5069], ["C", "4e", 0.1633, 0.0918, 0.9804], ["C", "4e", 0.3537, 0.7266, 0.1619], ["C", "4e", 0.3879, 0.6863, 0.0567], ["C", "4e", 0.4457, 0.1116, 0.4603], ["H", "4e", 0.1084, 0.1544, 0.1439], ["H", "4e", 0.1363, 0.6535, 0.795], ["H", "4e", 0.2573, 0.1146, 0.5326], ["H", "4e", 0.2975, 0.045, 0.0223], ["H", "4e", 0.3123, 0.0929, 0.3788], ["H", "4e", 0.3624, 0.569, 0.0141], ["H", "4e", 0.4355, 0.7169, 0.2534], ["N", "4e", 0.1802, 0.7085, 0.6307], ["N", "4e", 0.2413, 0.7237, 0.9619], ["Br", "4e", 0.2401, 0.0092, 0.7607]], "relaxed_in": "r²SCAN+rVV10", "starting_structure": "a measured one from the Crystallography Open Database"}, "values": {"sites": {"C1": {"Vzz_1e21_V_per_m2": 2.35, "asymmetry": 0.27}, "C2": {"Vzz_1e21_V_per_m2": -2.81, "asymmetry": 0.08}, "C3": {"Vzz_1e21_V_per_m2": 3.01, "asymmetry": 0.88}, "C4": {"Vzz_1e21_V_per_m2": -2.39, "asymmetry": 0.5}, "C5": {"Vzz_1e21_V_per_m2": 2.28, "asymmetry": 0.41}, "C6": {"Vzz_1e21_V_per_m2": 2.5, "asymmetry": 0.57}, "C7": {"Vzz_1e21_V_per_m2": 1.99, "asymmetry": 0.93}, "C8": {"Vzz_1e21_V_per_m2": 0.67, "asymmetry": 0.46}, "H1": {"Vzz_1e21_V_per_m2": 2.92, "asymmetry": 0.06, "isotope": "2H", "quadrupole_coupling_size_MHz": 0.202, "highest_NQR_line_MHz": 0.154}, "H2": {"Vzz_1e21_V_per_m2": 2.64, "asymmetry": 0.1, "isotope": "2H", "quadrupole_coupling_size_MHz": 0.183, "highest_NQR_line_MHz": 0.141}, "H3": {"Vzz_1e21_V_per_m2": 2.8, "asymmetry": 0.03, "isotope": "2H", "quadrupole_coupling_size_MHz": 0.194, "highest_NQR_line_MHz": 0.146}, "H4": {"Vzz_1e21_V_per_m2": 2.9, "asymmetry": 0.07, "isotope": "2H", "quadrupole_coupling_size_MHz": 0.2, "highest_NQR_line_MHz": 0.154}, "H5": {"Vzz_1e21_V_per_m2": 2.81, "asymmetry": 0.03, "isotope": "2H", "quadrupole_coupling_size_MHz": 0.194, "highest_NQR_line_MHz": 0.147}, "H6": {"Vzz_1e21_V_per_m2": 2.76, "asymmetry": 0.03, "isotope": "2H", "quadrupole_coupling_size_MHz": 0.191, "highest_NQR_line_MHz": 0.145}, "H7": {"Vzz_1e21_V_per_m2": 2.96, "asymmetry": 0.11, "isotope": "2H", "quadrupole_coupling_size_MHz": 0.204, "highest_NQR_line_MHz": 0.159}, "N1": {"Vzz_1e21_V_per_m2": -2.99, "asymmetry": 0.27, "isotope": "14N", "quadrupole_coupling_size_MHz": 1.48, "highest_NQR_line_MHz": 1.21}, "N2": {"Vzz_1e21_V_per_m2": -6.71, "asymmetry": 0.41, "isotope": "14N", "quadrupole_coupling_size_MHz": 3.32, "highest_NQR_line_MHz": 2.83}, "Br": {"Vzz_1e21_V_per_m2": 76.3, "asymmetry": 0.03, "Vzz_axis": "towards a neighbouring C", "isotope": "79Br", "quadrupole_coupling_size_MHz": 570, "highest_NQR_line_MHz": 285}}}, "ground_state": {"method": "r²SCAN+rVV10", "program": "dft", "energy_above_hull_meV_per_atom": 285, "magnetic_order": "none"}, "notes_on_the_results": {"notes": ["Among the atoms of Br, Vzz lies along 2 different directions.", "By Löwdin's projections, Br's p orbital along the axis of Vzz holds 1.19 electrons, and the two across it 1.95 each on average. These counts move charge from anions to cations, so they compare only between sites with like neighbours, and to about 0.03 electron. In our tests such counts followed large changes of a gradient, but not always those of about 10%.", "Where the asymmetry is near 1, Vzz's sign and axis say little."]}, "run_times": {"this_property": ["r²SCAN+rVV10 single point with electric field gradients (72 atoms, 60 k-points): 24 s on 16 vCPUs (AMD EPYC).", "r²SCAN+rVV10 single point (72 atoms, 60 k-points): 62 s on 16 vCPUs (Intel Xeon).", "Together these used 23 vCPU-minutes."]}}